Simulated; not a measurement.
{"formula": "K2Sn5Cl12", "space_group": "C2/m", "property": "Mössbauer parameters", "of": {"nucleus": "119Sn"}, "method": {"name": "r²SCAN+rVV10", "program": "dft", "known_error": "In our tests its isomer shifts missed 27 measured ones by 0.12 mm/s on average, and its splittings were typically a quarter off, and too large for tin(II)."}, "notes": ["The parameters are for atoms at rest. Velocities are for the γ ray of 23.87 keV. The splitting has the sign of eQVzz, for the excited level's tabulated quadrupole moment Q of −132 mb (Stone, IAEA, INDC(NDS)-0833, 2021). A site's number counts its element's sites in the structure's order.", "The isomer shift is against CaSnO₃ or SnO₂, from the density at the nucleus by a straight line that is fitted to the measured shifts of 27 sites. How well it ranks similar crystals hasn't been tested.", "Spin–orbit coupling is left out, which can move the gradients at and beside Sn. In our tests it moved some heavy elements' by next to nothing, and Bi's in Bi₂Se₃ by over half.", "Where the asymmetry is near 1, the signs and Vzz's axis say little.", "The remaining notes are on the crystal's structure and ground state.", "The gap of a halide in r²SCAN+rVV10 is typically 25 to 35% too narrow, by our tests."], "caution": "The crystal's structure or ground state is in some doubt; see the notes after the results.", "structure": {"cell": {"a": 15.578, "b": 9.256, "c": 8.127, "beta": 110.54}, "sites": [["K", "4g", 0, 0.2358, 0], ["Sn", "2c", 0, 0, 0.5], ["Sn", "4i", 0.2715, 0, 0.0791], ["Sn", "4i", 0.3356, 0, 0.5943], ["Cl", "4i", 0.1006, 0, 0.8766], ["Cl", "4i", 0.4928, 0, 0.2277], ["Cl", "8j", 0.119, 0.2044, 0.4431], ["Cl", "8j", 0.2007, 0.3228, 0.1373]], "relaxed_in": "r²SCAN+rVV10", "starting_structure": "a calculated one from the Alexandria database"}, "values": {"sites": {"Sn1": {"isomer_shift_mm_per_s": 4.29, "quadrupole_splitting_mm_per_s": -0.75, "Vzz_1e21_V_per_m2": 9.0, "asymmetry": 0.16, "Vzz_axis": "towards a neighbouring Cl"}, "Sn2": {"isomer_shift_mm_per_s": 3.57, "quadrupole_splitting_mm_per_s": 1.46, "Vzz_1e21_V_per_m2": -17.6, "asymmetry": 0.01, "Vzz_axis": "at 45° to its shortest bond (to Cl)"}, "Sn3": {"isomer_shift_mm_per_s": 3.95, "quadrupole_splitting_mm_per_s": 1.18, "Vzz_1e21_V_per_m2": 12.3, "asymmetry": 0.99}}, "mean_isomer_shift_mm_per_s": 3.86}, "ground_state": {"method": "r²SCAN+rVV10", "program": "dft", "energy_above_hull_meV_per_atom": 69, "magnetic_order": "none"}, "notes_on_the_results": {"notes": ["At Sn3 the asymmetry is so near 1 that the quadrupole splitting and Vzz have no sign.", "By Löwdin's projections, Sn1's valence shell holds 1.93 s and 1.31 p electrons, of which the p orbital along the axis of Vzz holds 0.39 electrons, and the two across it 0.46 each on average; Sn2's valence shell holds 1.83 s and 1.46 p electrons, of which the p orbital along the axis of Vzz holds 0.62 electrons, and the two across it 0.42 each on average; Sn3's valence shell holds 1.90 s and 1.34 p electrons, of which the p orbital along the axis of Vzz holds 0.38 electrons, and the two across it 0.48 each on average. These counts move charge from anions to cations, so they compare only between sites with like neighbours, and to about 0.03 electron. In our tests such counts followed large changes of a gradient, but not always those of about 10%. In a few test crystals an s electron was worth about +3.6 mm/s of shift, and a p electron −0.4.", "The remaining notes are on the crystal's structure and ground state.", "The crystal's relaxation moved far from the starting structure.", "Learned potentials relaxed some other structures of this formula and put them higher, and DFT didn't calculate them, so one may still be lower."]}, "run_times": {"this_property": ["r²SCAN+rVV10 single point with electric field gradients (19 atoms, 64 k-points): 13 s on 16 vCPUs (Intel Xeon).", "r²SCAN+rVV10 single point (19 atoms, 64 k-points): 23 s on 16 vCPUs (Intel Xeon).", "Together these used 9.6 vCPU-minutes."]}}